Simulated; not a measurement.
{"step": "(CH3)2NNH2* → N(CH3)2* + NH2*", "covered_by": "F*, 10 in the cell, or 9.9 a nm²", "face": "Rh(111)", "about": "Part of a network of reactions for the thermal atomic layer deposition of Rh on itself. The slab was cut from the crystal at rev-vdW-DF2's lattice (a = 3.811 Å), and is 6.6 Å thick, with its lowest 50% of atoms held. In rev-vdW-DF2's tests of this slab with Cl, CO and an adatom, a finer k-mesh than the energies' moved an energy of adsorption by up to 0.01 eV (0.6%), a wider cell (where the site was the same) by 0.04 eV (2.1%), and more held layers by 0.06 eV (3.0%), where the percentages are of those energies' mean size. The clean slab has no moment in rev-vdW-DF2, but r²SCAN+rVV10 has a magnetic state that is 3 meV an atom lower, which isn't used.", "method": "Plane-wave PAW DFT in our DFT code. rev-vdW-DF2 made the structures and vibrations, from starts that learned potentials proposed, and r²SCAN+rVV10, optB88-vdW and RPBE are single points on those structures. optB88-vdW is close kin to rev-vdW-DF2, so their agreement shows little. RPBE has no dispersion, so it binds large fragments too weakly, to the slab and to each other. A star marks what is adsorbed. Energies are electronic, with no zero-point energy unless they say so. PET-MAD ran with D3 dispersion. The slab is Rh64, with its lowest 32 atoms held, in a cell of 1.01 nm² by 25 Å, with a dipole correction. Its k-mesh is 2×2 shifted for structures and 3×3 shifted for energies, which are extrapolated from a Gaussian smearing of 0.2 eV. Each energy had a search for lower electronic states. rev-vdW-DF2's also tested for a magnet, and the other methods have spin only where it found one. In a bond or a structure the slab's atoms are marked (s) and the layer's (l), and z is from the slab's highest atom under the layer alone. Atoms count as bonded within 1.22 times the sum of their covalent radii plus 0.1 Å, and hollows of different stacking aren't told apart. Wavenumbers are with the slab held still, so by the reduced mass the stretch of a bond to one of its atoms is too low, by up to about half where that atom is much the lighter. The layer is held still too, so the stretch of a heavy atom's bond to one of its light atoms can be several times too low. The layer's copies are spectators, and whatever the equation names is added to them. Every structure has that same count, which stay whole on the slab but are arranged anew, and its energy is taken against the layer alone, as its own search arranged it, which needn't be the lowest way. What is added can squeeze the spectators into the rest of a small cell, which can cost more than on a wide face at this coverage. Only a metal atom that is added, bare or in a complex, may bond to spectators, and not if one of its ligands is their like. Any other bond to one counts as another species, and so as another step. Whether such a layer would form, or last at a process's temperature, isn't tested here. Each reactant and product is at its lowest found, in a cell of its own with the whole layer.", "the_layer_alone_in_rev-vdW-DF2": {"copies_by_their_bonds": {"F to 2 Rh": 4, "F to 1 Rh": 3, "F to 3 Rh": 3}}, "search": "The learned potential PET-MAD began 18 scans and 40 guesses with the bonds half made, tried tops in 80 further arrangements of the spectators, and refined the lowest. DFT tried 3 of its lowest paths, and a lower one may exist. Moves between sites, of the spectators too, are taken to be faster than the step.", "known_errors": ["Against 15 barriers of small molecules on Ru, Rh, Ir and NiAl, derived from measurements (three are those of functionals that match molecular beams, one of them RPBE), the mean absolute error was 0.41 eV (46% of the mean size) in rev-vdW-DF2, 0.50 (55%) in r²SCAN+rVV10, 0.35 (39%) in optB88-vdW and 0.16 (18%) in RPBE. On average rev-vdW-DF2 put the 7 from the gas 0.56 eV (77%) too low, the 5 splittings on the surface 0.29 eV (31%) too low and the 3 recombinations 0.28 eV (22%) too high. In rev-vdW-DF2, 29 differences between them of over 0.2 eV (0.87 on average) were 58% off, and 86% had the right sign. So rev-vdW-DF2 missed our pass mark (0.2 eV and 25%, with differences under 50% off and 85% right in sign). RPBE met it. Trends between faces are barely tested. No measured case had a halogen, a precursor or a large ligand, or was on Mo or a silicide.", "That check is of clean faces. Among spectators only two values were checked, water's binding among O on Ru and CO's barrier to burning among O on Rh (with 0.44 of a layer, against the measured 0.5), and the mean absolute error was 0.18 eV (20% of the mean size) in rev-vdW-DF2, 0.33 (37%) in r²SCAN+rVV10, 0.18 (21%) in optB88-vdW and 0.27 (30%) in RPBE. These are too few for a pass.", "A lower arrangement may exist. A fragment that is no step's reactant has seldom had such a start.", "Of 161 random states and tops on covered faces, a search twice as long from another seed found one lower by over 0.1 eV for 29 (18%), by 1.12 eV at most, and only a higher one for 25. It found one for 1 of the 2 that had none.", "In 14 random cases with no spin in the narrower cells, VASP's r²SCAN+rVV10 gave the saddles' heights over their two ends within 0.008 eV of this program's on average (1.0% of their mean size), and 0.04 eV at worst."], "outcome": "The top is a saddle that was converged on DFT's forces, with a negative curvature along its mode. DFT relaxations from its two sides gave the structures before and after it. Those could stop at 0.05 eV/Å, so either may be a shelf and no true minimum.", "top_above_the_reactants_eV": {"covered": {"rev-vdW-DF2": 1.32, "r²SCAN+rVV10": 1.33, "optB88-vdW": 1.32, "RPBE": 1.74, "range": "0.42 eV, 29% of their mean size (0.01 eV without RPBE)"}, "clean": {"rev-vdW-DF2": 0.38, "r²SCAN+rVV10": 0.48, "optB88-vdW": 0.33, "RPBE": 0.33}}, "top_above_the_free_molecule_eV": {"covered": {"rev-vdW-DF2": -1.78, "r²SCAN+rVV10": -1.9, "optB88-vdW": -1.89, "RPBE": -0.12, "range": "1.78 eV, 125% of their mean size (0.12 eV without RPBE)", "signs": "agree"}, "clean": {"rev-vdW-DF2": -1.32, "r²SCAN+rVV10": -1.5, "optB88-vdW": -1.4, "RPBE": -0.03}}, "rise_of_the_top_from_the_clean_face_eV": {"rev-vdW-DF2": -0.46, "r²SCAN+rVV10": -0.4, "optB88-vdW": -0.49, "RPBE": -0.09, "range": "0.40 eV, 111% of their mean size (0.09 eV without RPBE)", "signs": "agree"}, "rates": {"about": "By transition-state theory, at kT/h over the highest in free energy of the top and the two sides, with no tunnelling, diffusion or count of equivalent paths. Where two fragments meet, a constant is per site, and is to be multiplied by both coverages. The adsorbate's atoms vibrate harmonically on a rigid slab, with imaginary modes and those under 50 cm⁻¹ raised to that, which understates the entropy of what is loosely bound. They leave out the layer's own vibrations and the entropy of its arrangements. The products apart have no energy here, so no rise to them is counted.", "°C": [200, 300, 400], "forward": {"rev-vdW-DF2_zero_point_change_to_the_top_eV": -0.07, "rev-vdW-DF2_prefactor_over_the_top_at_300_°C_per_s": "9.5e+11", "log10_rate_constant_per_s": {"rev-vdW-DF2": [-1.3, 1.0, 2.7], "r²SCAN+rVV10": [-1.5, 0.9, 2.6], "optB88-vdW": [-1.4, 1.0, 2.6], "RPBE": [-5.9, -2.7, -0.5], "range": [4.6, 3.7, 3.2], "range_without_RPBE": [0.2, 0.1, 0.1]}}, "from_the_gas": {"about": "Of an ideal gas that is trapped at every collision, and then either leaves or takes this step, on 15 sites a nm². It assumes a free way to where the path begins, which may be a ready hole in the layer, so the real chance may be orders of magnitude lower.", "collisions_per_site_and_s_at_10_Pa": [10000.0, 9500.0, 8700.0], "log10_chance_per_collision_if_the_way_in_is_free": {"rev-vdW-DF2": [0.0, 0.0, 0.0], "r²SCAN+rVV10": [0.0, 0.0, 0.0], "optB88-vdW": [0.0, 0.0, 0.0], "RPBE": [-4.5, -4.7, -4.7], "range": [4.5, 4.7, 4.7], "range_without_RPBE": [0.0, 0.0, 0.0]}}}, "in_rev-vdW-DF2": {"apart": {"(CH3)2NNH2*": "N to 1 Rh"}, "along_the_path": {"before": {"eV_against_the_top_on_the_structures_mesh": -1.0, "parting_N5–N10_Å": 1.39, "bonded": "N to 1 Rh (×2)"}, "top": {"eV_against_the_top_on_the_structures_mesh": 0.0, "parting_N5–N10_Å": 1.98, "bonded": "N to 1 Rh; N to 2 Rh"}, "after": {"eV_against_the_top_on_the_structures_mesh": -1.27, "parting_N5–N10_Å": 2.83, "bonded": "N to 2 Rh (×2); H to 1 Rh"}}, "at_the_top": {"bonds_to_the_slab_Å": {"N5–Rh(s)": [2.07], "N10–Rh(s)": [2.03, 2.21]}, "own_bonds_Å": {"C1–N5": 1.45, "N5–C6": 1.45}, "bader_charge_e": 0.45, "bader_charges_e": {"C1": 0.29, "N5": -0.78, "C6": 0.3, "N10": -0.84}, "work_function_eV": {"the_layer_alone": 7.8, "with_it": 6.32}, "wavenumbers_cm-1": "402i 127 149 179 237 255 260 280 347 362 495 509 850 876 976 988 1010 1051 1056 1138 1186 1345 1364 1379 1389 1410 1415 1437 2879 2899 2958 2961 3041 3044 3049 3180", "to_the_nearest_spectators_Å": ["H12–F(l) 1.72", "H11–F(l) 1.78", "H3–F(l) 2.27"], "structure_Å": "C1 0.00 0.00 3.02; H2 -0.44 0.92 2.63; H3 1.10 0.07 2.92; H4 -0.26 -0.11 4.08; N5 -0.45 -1.17 2.28; C6 -0.24 -2.42 2.98; H7 -0.72 -3.27 2.49; H8 0.86 -2.60 3.02; H9 -0.62 -2.33 4.01; N10 -2.36 -1.01 1.79; H11 -2.53 -0.09 2.26; H12 -2.66 -1.89 2.25; Rh(s) -1.00 -1.08 0.28; Rh(s) -3.69 -1.07 0.03; F(l) -2.81 -3.56 1.90; F(l) -2.29 1.63 1.91; F(l) 2.89 0.99 1.88"}}, "doubts": ["The barrier to getting through the layer from the gas has no estimate here, and may be what limits this step."], "run_times": ["a search for a fragment's layers with the learned potential PET-MAD (88 atoms): 1,709 s on 16 vCPUs (AMD EPYC).", "anneals by molecular dynamics, and relaxations with a learned potential, and not DFT (74 atoms): 104 s on one shared H100.", "relaxations with a learned potential, and not DFT (74 atoms): 1 s on one shared H100.", "rev-vdW-DF2 relaxation of a slab in our DFT code, 5 runs (74 atoms): 43 to 167 s each on 16 vCPUs (AMD EPYC, Intel Xeon).", "rev-vdW-DF2 single point on a slab in our DFT code, with a search for lower electronic states, 4 runs (74 to 86 atoms): 21 to 682 s each on 16 vCPUs (AMD EPYC, Intel Xeon).", "a search for a fragment's poses with the learned potential PET-MAD (76 atoms): 372 s on 16 vCPUs (AMD EPYC).", "a search for a step's saddles with the learned potential PET-MAD, 2 runs (76 to 86 atoms): 1,526 to 1,778 s each on 16 vCPUs (AMD EPYC, Intel Xeon).", "a search for a fragment's poses among spectators with the learned potential PET-MAD (86 atoms): 351 s on 16 vCPUs (Intel Xeon).", "rev-vdW-DF2 search for a saddle and its ends in our DFT code, with the learned potential PET-MAD choosing the steps (86 atoms): 2,107 s on 16 vCPUs (Intel Xeon).", "r²SCAN+rVV10 single point on a slab in our DFT code, with a search for lower electronic states, 2 runs (74 to 86 atoms): 275 to 402 s each on 16 vCPUs (Intel Xeon).", "optB88-vdW single point on a slab in our DFT code, with a search for lower electronic states, 2 runs (74 to 86 atoms): 104 to 109 s each on 16 vCPUs (Intel Xeon).", "RPBE single point on a slab in our DFT code, with a search for lower electronic states, 2 runs (74 to 86 atoms): 83 to 90 s each on 16 vCPUs (Intel Xeon).", "rev-vdW-DF2 force constants of an adsorbate by finite differences in our DFT code, 2 runs (86 atoms): 788 to 1,027 s each on 16 vCPUs (Intel Xeon)."]}